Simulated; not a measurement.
{"formula": "ScZrTi2As2", "space_group": "I4mm", "property": "electric field gradients and quadrupole couplings", "method": {"name": "r²SCAN", "program": "dft", "known_error": "In our tests on 74 crystals, none a known magnet or with a U, 83 quadrupole couplings lay typically 10% from the measured ones, but small ones can be far off, and in four salts with nearly degenerate d orbitals Fe's Mössbauer splittings were mostly 1.6 to 3 times too large."}, "notes": ["The gradients are for atoms at rest. Vzz is the tensor's principal value of largest size. A coupling is the size of eQVzz/h, for the isotope's tabulated quadrupole moment Q (Stone, IAEA, INDC(NDS)-0833, 2021). A site's number counts its element's sites in the structure's order."], "caution": "Some of these results are doubtful; see the notes after them.", "structure": {"cell": {"a": 3.799, "c": 14.786}, "sites": [["Sc", "2a", 0, 0, 0], ["Zr", "2a", 0, 0, 0.3566], ["Ti", "4b", 0, 0.5, 0.1793], ["As", "2a", 0, 0, 0.5476], ["As", "2a", 0, 0, 0.8103]], "relaxed_in": "r²SCAN", "starting_structure": "a calculated one, made by putting other elements into a structure from the Materials Project or the Crystallography Open Database and relaxing it with the learned potential PET-OMat"}, "values": {"sites": {"Sc": {"Vzz_1e21_V_per_m2": -2.42, "asymmetry": 0.0, "isotope": "45Sc", "quadrupole_coupling_size_MHz": 12.9, "highest_NQR_line_MHz": 2.76}, "Zr": {"Vzz_1e21_V_per_m2": -6.01, "asymmetry": 0.02, "isotope": "91Zr", "quadrupole_coupling_size_MHz": 25.6, "highest_NQR_line_MHz": 7.68}, "Ti": {"Vzz_1e21_V_per_m2": -2.35, "asymmetry": 0.66, "isotope": "49Ti", "quadrupole_coupling_size_MHz": 14.0, "highest_NQR_line_MHz": 2.86}, "As1": {"Vzz_1e21_V_per_m2": 2.34, "asymmetry": 0.03, "Vzz_axis": "along c (towards a neighbouring Zr)", "isotope": "75As", "quadrupole_coupling_size_MHz": 17.6, "highest_NQR_line_MHz": 8.8}, "As2": {"Vzz_1e21_V_per_m2": 1.9, "asymmetry": 0.06, "Vzz_axis": "along c (towards a neighbouring Sc)", "isotope": "75As", "quadrupole_coupling_size_MHz": 14.3, "highest_NQR_line_MHz": 7.16}}}, "ground_state": {"method": "r²SCAN", "program": "dft", "energy_above_hull_meV_per_atom": 0, "magnetic_order": "antiferromagnetic"}, "notes_on_the_results": {"notes": ["By Löwdin's projections, As1's p orbital along the axis of Vzz holds 1.34 electrons, and the two across it 1.36 each on average; As2's p orbital along the axis of Vzz holds 1.33 electrons, and the two across it 1.31 each on average. These counts move charge from anions to cations, so they compare only between sites with like neighbours, and to about 0.03 electron. In our tests an imbalance of under 0.2 electron followed the gradient poorly.", "At Sc, Zr and Ti, a coarser mesh of k-points may change the gradient by up to a quarter, or by 0.04 × 10²¹ V/m² where it is small.", "The gradients are those of the magnetic state, whose order, uneven filling of the orbitals or slight distortion can give a site a gradient or an asymmetry that the structure's symmetry forbids. Where it makes a site's atoms differ, the largest is given. Vzz runs from +1.85 to +2.34 at As1, from +1.72 to +1.90 at As2, from −2.42 to −2.28 at Sc and from −6.01 to −5.60 at Zr. An NQR line leaves out the hyperfine field of that order, which would split it.", "The remaining notes are on the crystal's structure and ground state.", "Only some starts reach its moments, and DFT often gives such a metal moments that the real one lacks, so this one's may not be real.", "In its magnetic order, a distortion shifts atoms by up to 0.03 Å, which is averaged out in the structure that is given."]}, "run_times": {"this_property": ["r²SCAN single point with electric field gradients, 2 runs (24 atoms, spin-polarised): 5.5 min (200 k-points) and 7.4 min (420 k-points) on 16 vCPUs (AMD EPYC).", "r²SCAN single point (24 atoms, 200 k-points, spin-polarised): 6.4 min on 16 vCPUs (AMD EPYC).", "Together these used 5.2 vCPU-hours."]}}